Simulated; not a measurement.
{"material": "amorphous Ge₂₃Te₇₇", "nominal_atomic_percent": {"Ge": 23.0, "Te": 77.0}, "how_its_cells_were_made": "A learned potential (a NEP) cooled 6 melts of about 100 atoms (starting temperature 1200 K) at 0.7 K/ps, under 0.3 GPa, and another, PET-MAD, annealed them. VASP, in r²SCAN+rVV10 without spin, then relaxed each glass's atoms and volume at 0 K. The melts were cooled under a load, which was chosen to bring six trial glasses near their measured densities. So fast a quench leaves more disorder than a real glass has, and the composition may really crystallise or unmix.", "cell": "Number 6 of 6. One cell's values scatter about the glass's.", "atoms_in_the_cell": {"Ge": 23, "Te": 77}, "structure": {"method": "A learned potential's quench, last relaxed in r²SCAN+rVV10 by our DFT code.", "cubic_cell_side_angstrom": 15.343, "positions_angstrom": {"Ge": [[0.56, 5.13, 11.07], [12.75, 12.62, 8.15], [3.88, 3.2, 2.15], [11.04, 4.54, 4.25], [2.14, 0.94, 4.78], [8.0, 6.84, 14.8], [10.2, 7.98, 15.02], [6.39, 8.91, 6.39], [7.74, 7.43, 9.91], [11.7, 1.45, 12.93], [1.04, 9.16, 3.51], [13.88, 14.14, 14.22], [5.99, 13.84, 11.92], [11.93, 4.33, 7.59], [6.03, 10.16, 13.26], [12.53, 5.23, 13.42], [7.52, 0.35, 9.03], [4.28, 4.09, 11.44], [3.32, 9.84, 0.6], [7.78, 15.2, 2.88], [1.87, 8.2, 7.4], [10.36, 4.93, 12.25], [2.92, 12.53, 13.49]], "Te": [[10.12, 9.66, 1.62], [1.08, 6.38, 0.75], [0.75, 11.71, 4.03], [5.13, 3.95, 13.91], [0.73, 2.74, 12.17], [2.95, 2.04, 10.62], [8.72, 12.96, 2.0], [2.68, 3.41, 15.15], [13.4, 2.96, 14.24], [5.25, 10.16, 8.37], [14.76, 8.49, 1.59], [3.77, 0.66, 2.78], [7.62, 0.5, 11.63], [6.39, 4.26, 9.86], [6.55, 7.64, 12.77], [0.23, 4.69, 8.53], [8.77, 8.19, 7.27], [2.45, 8.02, 14.25], [12.2, 6.89, 7.16], [9.67, 12.5, 4.59], [4.82, 14.2, 14.16], [6.5, 3.7, 1.84], [0.71, 0.32, 8.39], [5.16, 12.59, 4.37], [3.65, 10.32, 12.21], [10.37, 2.63, 11.0], [10.31, 6.9, 10.63], [13.29, 3.45, 9.61], [2.91, 6.33, 11.09], [3.74, 6.4, 7.95], [10.05, 0.46, 14.69], [10.67, 3.27, 1.98], [7.72, 11.81, 12.16], [12.77, 3.08, 5.5], [13.32, 10.48, 6.76], [2.58, 3.21, 5.95], [2.64, 14.61, 6.74], [8.66, 4.7, 5.39], [8.98, 7.45, 3.15], [15.07, 0.37, 3.83], [11.93, 6.18, 0.46], [0.13, 8.31, 9.34], [9.9, 0.42, 7.87], [8.48, 9.97, 9.47], [11.24, 11.58, 14.57], [2.94, 10.5, 6.88], [0.83, 0.05, 14.62], [6.67, 1.06, 0.87], [10.92, 9.34, 12.91], [1.9, 12.06, 0.5], [6.99, 10.46, 4.31], [6.62, 14.73, 5.21], [13.34, 11.52, 4.22], [5.87, 2.2, 8.13], [3.58, 8.96, 3.0], [14.05, 11.59, 14.9], [11.64, 14.44, 4.38], [12.89, 14.76, 11.86], [14.26, 6.8, 12.28], [10.14, 12.92, 8.15], [6.57, 6.97, 1.65], [0.63, 10.96, 10.22], [8.52, 4.39, 14.03], [0.14, 1.76, 1.51], [13.34, 11.6, 10.51], [13.73, 14.87, 7.14], [5.83, 10.61, 0.42], [12.01, 6.98, 4.36], [9.39, 3.69, 7.87], [9.79, 1.32, 3.95], [6.55, 13.38, 8.36], [2.39, 4.73, 3.66], [4.98, 6.9, 5.48], [4.26, 13.69, 9.96], [1.47, 13.81, 11.84], [12.3, 15.14, 0.73], [0.37, 7.49, 5.37]]}}, "density": {"method": "The volume that VASP's r²SCAN+rVV10 gave after the learned potential's quench.", "known_error": "It was about 4% under the measured density in 32 chalcogenide glasses and films.", "g_per_cm3": 5.28}, "thermal_conductivity": {"method": "Calculated by the harmonic theory of Allen and Feldman, in r²SCAN+rVV10 without spin, by our plane-wave PAW DFT code. That relaxed the cell's atoms again at its volume, to 0.003 eV/Å, and found its force constants by perturbation theory, at 300 eV and Γ. They were interpolated to 4×4×4 wavevectors, with the long-ranged forces of the Born charges. A mode's diffusivity sums its couplings to the others by the heat flux, and we gave that sum's delta function a Gaussian's standard deviation of 0.27 meV, which is four spacings of the lower half of the modes. The modes have Bose–Einstein statistics, and the structure is frozen at every temperature. Anharmonicity, the long free paths of sound waves, any electrons' heat and a film's interfaces are left out.", "known_error": "It usually reads low, and it failed its check on changes. For about 35 chalcogenide glasses and films at room temperature, it gave a median of about 0.75 of the measured value, and 0.6 to 1.15 for eight in ten. Most bulk selenides read about 0.7, as did Ge₂Sb₂Te₅, the best-measured film, while one laboratory's films and two Te-rich glasses mostly read high. It followed the changes among bulk Ge–Ga–Se glasses, but among like tellurides it did worse than assuming none. Other temperatures are unchecked, and many such glasses soften or crystallise below 600 K.", "at_300_k_w_per_m_k": 0.116, "along_x_y_and_z_at_300_k_w_per_m_k": [0.118, 0.115, 0.115], "by_temperature_w_per_m_k": {"100 K": 0.11, "150 K": 0.113, "200 K": 0.115, "250 K": 0.116, "300 K": 0.116, "400 K": 0.116, "500 K": 0.117, "600 K": 0.117}}, "dielectric_response": {"method": "Perturbation theory in r²SCAN+rVV10 by our DFT code, on one shifted k-point, with the ions' part from the harmonic modes at Γ. One soft mode can dominate that part in a cell.", "known_error": "These weren't checked against measurements, and defect levels in a quenched cell's gap can inflate them. In 99 chalcogenide cells the electronic constant was a median 6% above that of a method in VASP, and the static one 9%. In this cell, the program warned that the k-points may be too few for this response.", "electronic_dielectric_constant": 13.5, "static_dielectric_constant": 22.1, "mean_born_charges_e": {"Ge": 2.02, "Te": -0.6}}, "run_times": ["r²SCAN+rVV10 relaxation, perturbation theory with a field and Allen–Feldman sums in our DFT code (100 atoms): 3,080 s on 16 vCPUs (AMD EPYC)."]}